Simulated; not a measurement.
{"formula": "CaPdF4", "space_group": "I4/mcm", "property": "pair of antisites", "of": {"defect": "Ca and Pd on each other's sites", "charge": 0}, "method": {"name": "r²SCAN supercell, relaxed in a fixed cell", "program": "dft", "known_error": "It wasn't checked against measurement; in our tests larger cells changed it by up to 0.52 eV, and may change it by more where the two atoms aren't neighbours or leave their sites."}, "notes": ["Two nearby atoms of unlike elements, from among Ca and Pd, were exchanged in a supercell of 60 atoms that repeats every 10.2 Å, and all atoms were relaxed in the fixed cell.", "Only the neutral defect was calculated, though in a crystal with a gap a charged one may cost less.", "The remaining notes are on the crystal's structure and ground state.", "In our tests on compounds of Rh, Ir, Pd, Pt or Au with oxygen or a halogen, the gap in r²SCAN was typically 30 to 50% narrower than HSE06's, which may itself be too wide."], "caution": "The crystal's structure or ground state is in some doubt; see the notes after the results.", "values": {"energy_to_exchange_two_nearby_atoms_eV": 2.03}, "structure": {"cell": {"a": 5.529, "c": 10.53}, "sites": [["Ca", "4a", 0, 0, 0.25], ["Pd", "4d", 0, 0.5, 0], ["F", "16l", 0.1766, 0.6766, 0.136]], "relaxed_in": "r²SCAN", "starting_structure": "a calculated one from the Materials Project"}, "ground_state": {"method": "r²SCAN", "program": "dft", "energy_above_hull_meV_per_atom": 8, "magnetic_order": "none"}, "notes_on_the_results": {"notes": ["The pair is Ca–Pd (3.82 Å), whose exchange takes 2.03 eV.", "The mean distance to the atoms that were nearest to each site goes from 2.36 to 2.44 Å with Pd on Ca's site (8 F, which end at 2.02 to 3.11 Å) and from 1.99 to 2.19 Å with Ca on Pd's site (4 F). Those atoms are each site's nearest before the swap, and needn't be so afterwards. The distances that shorten by 0.4 Å or more, to under 3.6 Å, are 2 Ca–F from 2.91 to 2.43 Å, 1 F–Pd from 4.05 to 3.52 Å and 1 F–F from 4.07 to 3.26 Å.", "The crystal's gap in r²SCAN is 1.48 eV, and the swap leaves 2.0 empty states in it, about 0.7 eV above the valence band. Its filled levels lie up to about 0.2 eV above the valence band.", "A learned potential (PET-OMat) gave DFT its first guess, and found no other low minimum by pushing the atoms around this pair, leaving aside any in which it goes back.", "The remaining notes are on the crystal's structure and ground state.", "Learned potentials relaxed some other structures of this formula and put them higher, and DFT didn't calculate them, so one may still be lower."]}, "run_times": {"this_property": ["The learned potential PET-OMat, relaxations of a supercell with an antisite pair (60 atoms, 1 defect position): 52 s on 16 vCPUs (AMD EPYC).", "r²SCAN relaxation in a fixed cell, 2 runs (60 atoms, 2×2×2 k-mesh): 25 s (10 steps) and 47 s (4 steps) on 16 vCPUs.", "r²SCAN single point, 2 runs (60 atoms): 23 s (3×3×3 k-mesh) and 38 s (2×2×2 k-mesh, spin-polarised) on 16 vCPUs.", "r²SCAN single point, 2 runs (12 atoms): 9 s (40 k-points) and 10 s (135 k-points) on 4 vCPUs (Intel Xeon).", "Together these used 51 vCPU-minutes.", "Its runs, timed or not, include those on the perfect crystal."]}}